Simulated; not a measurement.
{"formula": "HoB2", "space_group": "P6/mmm", "property": "relaxed structure and ground state", "method": {"name": "revPBE", "program": "our DFT code", "in_general": "The crystal is relaxed with density functional theory in our DFT code, a plane-wave PAW code, using revPBE, a GGA functional, with spin. DFT starts from a learned potential's guess (PET-MAD or PET-OMat) where that lies near the starting structure, and from the starting structure too where the guess goes far. A few collinear magnetic orders are tried wherever a moment survives, and the relaxation keeps the starting symmetry unless such an order lowers it. All this is at 0 K, for perfectly ordered crystals, without zero-point energy, spin–orbit coupling, a Hubbard U or long-range dispersion forces.", "caveats": ["Holding 4f in the core can leave false steps in formation energy against La and Lu, which keep it in the valence. We haven't measured them in revPBE. A frozen 4f shell overstates the lanthanides' contraction. In our r²SCAN tests against measured cells, insulators' volumes were typically 2% too large with Pr or Nd and 1 to 2% too small with Dy to Tm, against 0.5% too large with Y, La or Lu.", "Our PAW files hold the 4f electrons of Ho in the core, as those of a trivalent ion, so its 4f moments and levels are left out unless a method treats that shell by name."]}, "notes": ["Ho is calculated as trivalent, with its 4f electrons held in the core, so their moment and levels are left out. Its PAW file is pslibrary's, regenerated by Quantum ESPRESSO 7.5's atomic code with an added f projector that was set by agreement with VASP.", "Holding 4f in the core can leave false steps in formation energy against La and Lu, which keep it in the valence. We haven't measured them in revPBE. A frozen 4f shell overstates the lanthanides' contraction. In our r²SCAN tests against measured cells, insulators' volumes were typically 2% too large with Pr or Nd and 1 to 2% too small with Dy to Tm, against 0.5% too large with Y, La or Lu."], "values": {"volume_Å3_per_atom": 12.09, "density_g_per_cm3": 8.54, "formation_energy_eV_per_atom": -0.581, "band_gap_eV": 0.0, "magnetic_order_without_4f_moments": "none"}, "structure": {"cell": {"a": 3.298, "c": 3.851}, "sites": [["Ho", "1a", 0, 0, 0], ["B", "2d", "1/3", "2/3", 0.5]], "relaxed_in": "revPBE", "starting_structure": "a measured one from the Crystallography Open Database", "before_relaxation": {"space_group": "P6/mmm", "cell": {"a": 3.281, "c": 3.813}, "sites": [["Ho", "1a", 0, 0, 0], ["B", "2d", "1/3", "2/3", 0.5]]}}, "measured": ["Measured at an unlisted temperature: a = 3.281 Å and c = 3.813 Å (Institute of Physics, Conference Series 37, 255, 1978; COD 1510717). The relaxed volume is 2.0% larger."], "notes_on_the_results": {"notes": ["Relaxed HoB₂: space group P6/mmm, 3 atoms in the primitive cell, 12.09 Å³ per atom, 8.54 g/cm³", "Neighbours: Ho has 12 B at 2.71 Å and 6 Ho at 3.30 Å. B has 3 B at 1.90 Å and 6 Ho at 2.71 Å.", "Formation energy: −0.581 eV per atom, from hcp Ho (space group P6_3/mmc) and α-rhombohedral B (space group R-3m).", "Magnetism: no moments. No lower state came from starting with parallel spins. Ho's 4f moment is left out, since its 4f electrons are held in the core.", "Band gap (revPBE): none, so it is a metal. The density of states at the Fermi level, averaged over about 0.1 eV, is 0.32 per eV per atom."]}, "run_times": {"this_calculation": ["Our DFT code, revPBE single point, 4 runs (3 atoms): from 1 s (294 k-points, spin-polarised) to 2 s (1,089 k-points, spin-polarised, light settings) on 4 vCPUs (AMD EPYC), summing to 5 s.", "Our DFT code, revPBE relaxation, 2 runs (3 atoms): 3 s (1,440 k-points, 6 steps) and 8 s (6,800 k-points, 5 steps) on 4 vCPUs (AMD EPYC).", "Our DFT code, revPBE single point with band energies (3 atoms, 1,440 k-points, bands at 414 k-points): 1 s on 4 vCPUs (AMD EPYC).", "Together these used 68 vCPU-seconds."]}}